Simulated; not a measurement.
{"material": "amorphous Si₆₅Sr₂₁Al₁₄ oxynitride with 40% N", "nominal_atomic_percent": {"Al": 5.75, "N": 23.56, "O": 35.34, "Si": 26.71, "Sr": 8.63}, "how_its_cells_were_made": "The learned potential PET-MAD-S 1.6 cooled 6 melts of about 101 atoms (starting temperature 3800 to 4400 K) at 83 to 98 K/ps, with its pressure corrected to DFT's, to 45% of their starting temperature, and then to 300 K in a few ps. VASP, in r²SCAN+rVV10 without spin, then relaxed each glass's atoms and volume at 0 K. Springs kept the hot anions from pairing. So fast a quench leaves more disorder than a real glass has, and the composition may really crystallise or unmix.", "cell": "Number 1 of 6. One cell's values scatter about the glass's.", "atoms_in_the_cell": {"Al": 6, "N": 24, "O": 36, "Si": 27, "Sr": 9}, "structure": {"method": "A learned potential's quench, last relaxed in r²SCAN+rVV10 by our DFT code.", "cubic_cell_side_angstrom": 11.17, "positions_angstrom": {"Al": [[6.12, 9.47, 9.54], [4.55, 9.02, 1.4], [9.61, 10.14, 2.53], [1.88, 10.26, 0.0], [0.14, 3.57, 2.42], [8.32, 7.38, 8.82]], "N": [[3.95, 6.04, 9.79], [2.04, 7.14, 6.2], [0.58, 8.9, 10.77], [4.08, 7.16, 1.22], [5.54, 9.96, 0.05], [3.99, 4.18, 0.84], [5.31, 8.53, 3.1], [0.54, 10.9, 5.11], [10.64, 2.1, 5.91], [7.34, 3.23, 7.45], [9.32, 10.83, 6.73], [5.57, 5.61, 3.09], [1.03, 4.43, 5.27], [3.21, 10.31, 1.3], [0.4, 0.17, 0.35], [1.31, 4.78, 1.68], [3.31, 0.1, 7.18], [2.48, 2.16, 5.55], [2.45, 4.87, 7.74], [0.17, 8.68, 7.95], [9.2, 0.16, 4.0], [6.92, 9.86, 5.36], [5.66, 4.73, 5.73], [3.11, 10.99, 9.92]], "O": [[9.99, 4.33, 3.25], [6.56, 0.36, 3.17], [1.19, 6.56, 9.56], [7.87, 4.17, 10.1], [8.01, 5.51, 4.1], [4.33, 8.55, 5.6], [4.81, 2.36, 2.8], [8.35, 5.06, 1.31], [3.29, 6.78, 3.85], [9.34, 9.89, 0.77], [2.06, 8.96, 4.16], [6.9, 10.44, 8.18], [1.93, 4.25, 10.23], [10.9, 8.25, 5.27], [4.82, 2.3, 6.83], [0.87, 2.43, 3.51], [6.15, 5.73, 0.15], [4.64, 1.48, 0.33], [7.15, 8.11, 9.82], [10.59, 2.73, 1.0], [8.05, 9.39, 2.93], [7.57, 5.97, 8.13], [1.96, 2.29, 0.63], [8.65, 8.66, 7.57], [9.9, 10.41, 9.37], [11.14, 9.38, 2.87], [4.62, 9.11, 8.56], [6.57, 2.33, 4.93], [4.51, 0.66, 4.72], [0.15, 2.21, 9.72], [11.12, 6.16, 6.98], [6.45, 7.21, 5.25], [9.7, 6.88, 2.35], [9.84, 7.21, 9.71], [6.52, 3.17, 0.95], [9.6, 4.24, 8.3]], "Si": [[3.67, 10.4, 8.46], [6.4, 5.67, 4.54], [6.11, 3.21, 6.31], [0.45, 7.66, 6.6], [0.42, 1.82, 0.1], [7.99, 4.4, 8.43], [10.54, 10.15, 10.91], [4.49, 5.84, 0.18], [4.97, 2.81, 1.2], [1.46, 5.42, 6.53], [2.48, 5.51, 9.28], [2.29, 3.93, 0.65], [7.73, 10.03, 6.87], [0.2, 7.83, 9.52], [9.99, 9.72, 7.87], [2.96, 7.89, 5.0], [4.65, 6.93, 2.81], [7.68, 10.6, 3.95], [0.48, 9.44, 4.42], [5.78, 8.63, 4.76], [0.94, 2.71, 5.18], [5.67, 1.46, 3.91], [10.25, 0.52, 5.34], [4.25, 11.08, 0.11], [9.02, 5.5, 2.77], [7.18, 4.51, 0.35], [3.75, 1.26, 6.09]], "Sr": [[10.53, 4.68, 10.45], [1.02, 7.23, 2.01], [3.42, 4.24, 4.06], [4.99, 6.5, 7.55], [2.29, 0.48, 3.32], [9.62, 4.44, 5.77], [9.4, 1.77, 8.24], [2.26, 2.34, 8.41], [7.64, 7.94, 1.09]]}}, "density": {"method": "The volume that VASP's r²SCAN+rVV10 gave after the learned potential's quench.", "known_error": "It was 4% from the measured density (root mean square) in 45 oxide glasses and dense films.", "g_per_cm3": 3.12}, "thermal_conductivity": {"method": "Calculated by the harmonic theory of Allen and Feldman, in r²SCAN+rVV10 without spin, by our plane-wave PAW DFT code. That relaxed the cell's atoms again at its volume, to 0.003 eV/Å, and found its force constants by perturbation theory, at 500 eV and Γ. They were interpolated to 4×4×4 wavevectors, with the long-ranged forces of the Born charges. A mode's diffusivity sums its couplings to the others by the heat flux, and we gave that sum's delta function a Gaussian's standard deviation of 1.4 meV, which is four spacings of the lower half of the modes. The modes have Bose–Einstein statistics, and the structure is frozen at every temperature. Anharmonicity, the long free paths of sound waves, any electrons' heat and a film's interfaces are left out.", "known_error": "It usually reads low, and it failed its check on films. For about 55 bulk oxide glasses at room temperature, it gave a median 0.8 of the measured value, and 0.65 to 1.1 for eight in ten. About a quarter of those were measured as diffusivities, which we multiplied by our own heat capacities. For 19 oxide and nitride films the median was 0.8 too, but that range was 0.5 to 1.6, and it predicted the changes between one laboratory's films no better than assuming none. In–Zn and In–Ga–Zn oxides read 0.45 to 0.75, and no oxide of Hf or Zr could be checked. Other temperatures are nearly unchecked, and the cold values can be much lower still, as Si₃N₄'s was at 100 K.", "at_300_k_w_per_m_k": 0.835, "along_x_y_and_z_at_300_k_w_per_m_k": [0.845, 0.784, 0.875], "by_temperature_w_per_m_k": {"100 K": 0.386, "150 K": 0.557, "200 K": 0.679, "250 K": 0.768, "300 K": 0.835, "400 K": 0.924, "500 K": 0.979, "600 K": 1.01}}, "dielectric_response": {"method": "Perturbation theory in r²SCAN+rVV10 by our DFT code, on a shifted 2×2×2 mesh, with the ions' part from the harmonic modes at Γ. One soft mode can dominate that part in a cell.", "known_error": "These weren't themselves checked against measurements. In 356 oxide cells both constants were a median 2% above those of a method in VASP, whose static constant erred by about 25% against measured oxides. That one was 1.6 to 1.8 times too high for five of nine films with much La or Zr, and only 0.4 to 0.6 of the four highest measured constants, those of Nb₂O₅, SrTa₂O₆, LaLuO₃ and a bismuth borate.", "electronic_dielectric_constant": 3.03, "static_dielectric_constant": 7.79, "mean_born_charges_e": {"Al": 2.56, "N": -2.18, "O": -1.87, "Si": 3.05, "Sr": 2.45}}, "run_times": ["r²SCAN+rVV10 relaxation, perturbation theory with a field and Allen–Feldman sums in our DFT code (102 atoms): 524 s on 16 vCPUs (AMD EPYC)."]}